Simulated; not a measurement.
{"formula": "Ca2RuZn2", "space_group": "Immm", "property": "optical response and colour of a metal", "method": {"name": "r²SCAN", "program": "dft", "known_error": "In our tests on 21 metals, its reflectance near 633 nm missed the measured one by 4 percentage points in the median, but by 19 to 28 in copper, TiN and AuAl₂, and in an earlier test by 38 in VN."}, "notes": ["The spectrum is that of independent particles, without local fields or spin–orbit coupling. The free electrons' damping isn't calculated, but taken as 0.1 eV. The transitions between bands are smeared by 0.1 eV, and their lifetimes, which would smooth peaks and dips, are left out.", "A reflectance is a flat surface's at normal incidence, and the colour is that of its mirror reflection in daylight. They and ε are means over polarisations. The film is free-standing and has that mean ε, and the sunlight is AM1.5G. The sphere is far smaller than the wavelength, and a value for a range is a mean over photon energy.", "The lowest plasmon is taken as the first energy at which ε₁ rises through zero with an ε₂ under 2, or under 5 if that zero is sharp. The strongest peak of energy loss can lie far higher."], "values": {"unscreened_plasma_energy_of_free_electrons_eV": 4.37, "least_unscreened_plasma_energy_over_polarisations_eV": 2.65, "polarisation_of_plasmon_and_onset": "along a", "lowest_plasmon_eV": 5.69, "interband_onset_eV": null, "reflectance_percent": {"450 nm": 57, "550 nm": 55, "633 nm": 54, "650 nm": 55}, "permittivity_at_633_nm": {"ε1": -1.5, "ε2": 16}, "interband_ε2": {"0.5 eV": 30, "0.75 eV": 21, "1 eV": 17, "1.25 eV": 19, "1.5 eV": 18, "2 eV": 15, "3 eV": 9.0, "5 eV": 2.8}, "plasmonic_quality_−ε1/ε2_at_633_nm": 0.1, "colour_CIELAB": {"L*": 79, "a*": 0, "b*": -2, "C*": 2}, "sunlight_absorbed_by_an_opaque_piece_percent": 43, "daylight_through_a_10_nm_film_percent": 26, "width_of_hyperbolic_range_eV": 0.45, "absorption_of_a_small_sphere_in_water_um2_per_um3": {"400 to 700 nm": 18, "700 to 1350 nm": 5.6}, "mean_interband_ε2_from_800_to_2500_nm": 20}, "structure": {"cell": {"a": 4.175, "b": 5.704, "c": 9.051}, "sites": [["Ca", "4i", 0, 0, 0.3021], ["Ru", "2b", 0, 0.5, 0.5], ["Zn", "4g", 0, 0.2409, 0]], "relaxed_in": "r²SCAN", "starting_structure": "a calculated one from the Alexandria database"}, "ground_state": {"method": "r²SCAN", "program": "dft", "energy_above_hull_meV_per_atom": 69, "magnetic_order": "none"}, "notes_on_the_results": {"notes": ["The free electrons' plasma energy is 4.37 eV (6.1 along a, 3.7 along b and 2.7 along c). The plasmon is given for light polarised along a, where the crystal conducts best. With the transitions between bands, the lowest plasmon lies at 5.69 eV, where that polarisation's ε₁ rises through zero and ε₂, with the free electrons' part, is 1.8. By axis, the lowest plasmons are: 5.69 eV along a, 5.63 eV (a zero at 0.87 eV is too damped) along b and none under 8 eV (a zero at 0.61 eV is too damped) along c.", "Up to 8 eV, the mean ε₂ of the transitions between bands has a local peak of 3.3 at 6.2 eV. For light polarised along a, the ε₂ of the transitions between bands is already over 1 at 0.3 eV, the lowest energy that is looked at, so no onset is given. A clear window, in which it stays under 1 just above the plasmon, is looked for only where the plasmon lies under 5 eV.", "At 633 nm, by axis, ε is −14 + 16i along a, 8.3 + 17i along b and 1.5 + 14i along c. Depending on the polarisation, it reflects 71% along a, 46% along b and 46% along c, a contrast of 25 points.", "Between 0.5 and 5 eV, a small sphere of it in water absorbs with its most prominent peak at 4.51 eV, where its cross-section for each volume is 149 μm² per μm³ and ε is −2.4 + 1.7i for the polarisation that absorbs most. The sphere's plasmon needs ε₁ near −3.5 and a small ε₂.", "From 0.69 eV to 1.14 eV the crystal is hyperbolic: ε₁ is negative for one polarisation and positive for another, and in both larger in size than ε₂. The loss matters least at 0.80 eV, where ε is −62 + 38i along a, −3.0 + 25i along b and 12 + 7.7i along c. Its lower end is set by the positive ε₁, and just beyond it ε is 5.4 + 5.7i along c. Its upper end is set by the positive ε₁, and just beyond it ε is 16 + 16i along c."]}, "run_times": {"this_property": ["r²SCAN single point with independent-particle optics (5 atoms, 576 k-points, 288-point k-mesh for the optics, 78 bands, k·p interpolation between the k-points): 66 s on 4 vCPUs (AMD EPYC)."]}}